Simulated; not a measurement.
{"subject": "A step of wet etching: the Si–H bond of Si(GeH₃)(OH)₂–H, attacked in water by OH⁻, with 3 further water molecules", "context": "The cluster is a free molecule that stands for one site of SiGe, with no lattice to hold it. The etchant is met in TMAH, KOH and ammonia baths. Clusters and etchants are crossed systematically, so this needn't be a workable etch, and one step's rate isn't a film's etch rate.", "cluster_smiles": "O[Si:1](O)([GeH3])[H:2]", "etchant_smiles": "[OH-:3]", "numbered_atoms": "1 is the centre, 2 leaves it, and 3 or an atom like it attacks. Protons on N, O, S and halogens are free to move, so the names are of the starting forms.", "total_charge": -1, "method": {"search": "A learned potential (OrbMol-v2), with a correction for the solvent that we fitted to DFT, searched at random for the complexes, intermediates and saddles, with protons passing directly or by way of the other molecules. It kept only paths on which the named etchant breaks the named bond, though a water may bind the centre too, and which leave the cluster's other bonds whole. So an attack by another of the molecules, on another bond or on a capping group may be faster. Most of that search ran on a quicker network that we taught to copy the potential, which then refined the lowest. All structures are closed shells, so no path by way of radicals, or of the solid's own electrons and holes, was searched.", "structures_and_vibrations": "B3LYP-D4 in PySCF, in a C-PCM continuum of water with SMD's radii (but at least 2 Å for metals), then converged the lowest candidates, followed each saddle downhill to both its ends by relaxations in short steps, and gave the vibrations, by differences of its forces. Its basis is def2-SVP on H to F, and def2-TZVP on heavier atoms without the main groups' f functions, with diffuse functions on N, chalcogens and halogens. Every structure, vibration and energy here is from DFT or beyond. ", "energies": "Final energies are single points by PySCF, in the def2-TZVPD basis with density fitting, in SMD's continuum of water at 25 °C, with SMD18's radii for Br and I and at least 2 Å for each metal. Elements past Kr have def2's scalar-relativistic core potentials, and there is no other relativity, no spin–orbit coupling and no counterpoise correction. The second continuum is C-PCM, with 1.2 times the van der Waals radii (1.32 Å for H, and at least 2.4 Å for metals) and no surface tensions. The values in a vacuum are on the same structures. There most ions with two or more negative charges don't bind their last electrons, which only the basis holds in. CCSD(T) is a composite estimate of its basis limit in a vacuum, with ωB97M-V's solvation energy added: Hartree–Fock in quadruple zeta, MP2's correlation extrapolated from triple and quadruple zeta (both by PySCF), and Psi4's DLPNO-CCSD(T) less its local MP2 in triple zeta, with its normal cut-offs, but for a tight one on pairs and looser ones on triples. The bases are jun-cc-pV(n+d)Z for H, B to F and Al to Cl, cc-pwCVnZ for the d block, and aug-cc-pwCVnZ less its highest diffuse shell for the heavier p block, with core potentials from Cu on. The d block's outer cores and the heavier p block's d shells are correlated, and other cores are frozen. On 14 small reactions of ours, the local approximation was 0.014 eV (0.6% of their mean size) from canonical CCSD(T) on average, and at most 0.04 eV (3%), and bound every complex a little too weakly.", "charges_and_bond_orders": "Charges, Wiberg's bond orders (both in intrinsic atomic orbitals) and frontier levels are ωB97M-V's in SMD. Atoms are numbered by their lines in that point's own structure, and angles are in degrees.", "free_energies": "A free energy adds to each method's energy the zero-point and thermal terms of a rigid rotor and harmonic oscillator, with Grimme's free-rotor entropy for soft modes, at 1 mol/L. Each state is the lowest arrangement that was found for it, with no symmetry number or entropy of conformers, so values are for one bond. Changes of conformer and of hydrogen bonds, the moves of protons away from an intermediate's centre or within the reactants' and products' complexes, and a metal's uptake of water are all taken to be fast.", "barriers_and_rates": "The barrier is the largest rise in free energy along the path, from the separate reactants, their complex, or any intermediate that is reached before that rise's top. B3LYP-D4, with estimated thermal terms, judges which minima off the path are so reached. But where such a minimum seemed deep enough to raise the barrier, and its way in lay within about 30 kJ/mol of that top, ωB97M-V at 25 °C settles it for all methods. Every method's barrier is along the path that is lowest by ωB97M-V, which needn't be its own lowest. Rates are Eyring's, with no tunnelling or recrossing. The continuum is that of pure water at 25 °C at every temperature, which is a rough stand-in for a hot or concentrated bath, and its own entropy is counted in the energy. Bringing molecules together costs a gas's entropy here, so a barrier from the separate reactants probably grows too fast with temperature, by roughly 15 kJ/mol in 100 K, and these rates give no reliable activation energy."}, "known_errors": "These calculations missed their check against measurements, in every method. On 31 measured rates of molecules in water, ωB97M-V's barriers are 13 kJ/mol (17%) off on average, which is over a hundredfold in rate. It orders 49 of 53 clearly different pairs of molecules' rates rightly, but its differences are about as far off as the measured ones are large. Against 19 etch rates of Si, Ge and their compounds, each taken as one site's barrier, it's 27 kJ/mol (30%) off, and orders only 16 of 21 clear pairs rightly, so it doesn't predict selectivities. Its 22 activation energies are 30 kJ/mol (51%) too low on average. No molecule tested an oxidation, fluoride's attack on Si, or any bond of Si or Ge but Si–O, and nothing tested HfO₂, ZrO₂, a low-k film or any III–V compound but AlN. For Si–Si and Si–H bonds, ωB97M-V's barriers are 4 kJ/mol (5%) off on average against five etch rates of silicon, in baths with no oxidant. Water's own path also runs in such a bath, so a barrier above water's doesn't mean that this etchant slows the step. In our own tests, three new searches in place of the one, with an earlier and less thorough way of following them up, moved 102 barriers by 4 kJ/mol (6%) on average, 13 of them by over 10, and by at most 26. Converging and vibrating the structures again in a triple-zeta basis on every atom moved 21 smaller cases' barriers by 1.2 kJ/mol (1.4%) on average, and by at most 4. The forces leave out the grid's response. Adding it, on a finer grid, moved 34 structures' free energies by 0.3 kJ/mol on average (0.4% of a typical barrier), and by at most 3.", "separate_reactants": {"about": "The zero of every level is the cluster alone at 1 mol/L, and the etchant together with its waters at 1 mol/L, each in the continuum.", "cluster": {"centre": "Si2", "centre's_charge": 1.28, "centre's_neighbours": [{"atoms": "Si2–H6", "group": "H, which leaves", "length_ang": 1.477, "bond_order": 0.89, "charge": -0.18}, {"atoms": "Si2–O1", "group": "OH", "length_ang": 1.658, "bond_order": 0.75, "charge": -0.91, "hydrogen_bonds_accepted": 0, "angle_from_the_leaving_atom": 104}, {"atoms": "Si2–O3", "group": "OH", "length_ang": 1.658, "bond_order": 0.75, "charge": -0.91, "hydrogen_bonds_accepted": 0, "angle_from_the_leaving_atom": 104}, {"atoms": "Si2–Ge4", "group": "GeH₃", "length_ang": 2.392, "bond_order": 0.92, "charge": 0.14, "angle_from_the_leaving_atom": 115}], "highest_filled_eV": -9.667, "lowest_empty_eV": 0.887}, "etchant_with_its_waters": {"molecules": "OH⁻ + 3 H₂O", "highest_filled_eV": -9.85}}, "mechanism": "associative: the centre takes a new group, and the bond breaks afterwards", "lowest_path_found": [{"point": "the reactants' complex", "molecules": "GeSiH₅O₂⁻ + 4 H₂O", "free_energy_at_25_C_kJ_per_mol": {"ωB97M-V": -10.7, "PBE0-D3(BJ)": -13.2, "r²SCAN-D4": -18.1, "LC-ωPBE-D3(BJ)": -4.0, "CCSD(T)": -10.6, "ωB97M-V in C-PCM": -15.1}, "energy_without_thermal_terms_by_ωB97M-V_kJ_per_mol": -87.1, "centre": "Si2", "centre's_charge": 1.27, "centre's_neighbours": [{"atoms": "Si2–H5", "group": "H, which leaves", "length_ang": 1.496, "bond_order": 0.84, "charge": -0.23}, {"atoms": "Si2–O1", "group": "O", "length_ang": 1.6, "bond_order": 0.96, "charge": -1.08, "hydrogen_bonds_accepted": 2, "angle_from_the_leaving_atom": 114}, {"atoms": "Si2–O3", "group": "OH", "length_ang": 1.669, "bond_order": 0.72, "charge": -0.95, "hydrogen_bonds_accepted": 0, "angle_from_the_leaving_atom": 103}, {"atoms": "Si2–Ge4", "group": "GeH₃", "length_ang": 2.416, "bond_order": 0.85, "charge": 0.07, "angle_from_the_leaving_atom": 107}]}, {"point": "saddle 1", "what": "Between the two ends of its descents, Si2–O8 forms.", "unstable_mode_per_cm": "184i", "that_mode_mostly_changes": ["Si2–O8"], "free_energy_at_25_C_kJ_per_mol": {"ωB97M-V": 36.9, "PBE0-D3(BJ)": 40.4, "r²SCAN-D4": 32.2, "LC-ωPBE-D3(BJ)": 45.7, "CCSD(T)": 41.4, "ωB97M-V in C-PCM": 26.7}, "energy_without_thermal_terms_by_ωB97M-V_kJ_per_mol": -38.0, "centre": "Si2", "centre's_charge": 1.26, "centre's_neighbours": [{"atoms": "Si2–H5", "group": "H, which leaves", "length_ang": 1.503, "bond_order": 0.82, "charge": -0.25}, {"atoms": "Si2–O1", "group": "OH", "length_ang": 1.662, "bond_order": 0.75, "charge": -0.93, "hydrogen_bonds_accepted": 0, "angle_from_the_leaving_atom": 98}, {"atoms": "Si2–O3", "group": "OH", "length_ang": 1.674, "bond_order": 0.73, "charge": -0.92, "hydrogen_bonds_accepted": 0, "angle_from_the_leaving_atom": 96}, {"atoms": "Si2–Ge4", "group": "GeH₃", "length_ang": 2.391, "bond_order": 0.89, "charge": 0.12, "angle_from_the_leaving_atom": 104}, {"atoms": "Si2–O8", "group": "OH", "length_ang": 2.378, "bond_order": 0.19, "charge": -0.91, "hydrogen_bonds_accepted": 2, "angle_from_the_leaving_atom": 175}]}, {"point": "intermediate 1", "what": "an adduct", "molecules": "GeSiH₇O₃⁻ + 3 H₂O", "free_energy_at_25_C_kJ_per_mol": {"ωB97M-V": 2.2, "PBE0-D3(BJ)": 8.5, "r²SCAN-D4": 2.0, "LC-ωPBE-D3(BJ)": 17.2, "CCSD(T)": 2.2, "ωB97M-V in C-PCM": -7.3}, "energy_without_thermal_terms_by_ωB97M-V_kJ_per_mol": -74.8, "centre": "Si2", "centre's_charge": 1.39, "centre's_neighbours": [{"atoms": "Si2–H5", "group": "H, which leaves", "length_ang": 1.496, "bond_order": 0.81, "charge": -0.24}, {"atoms": "Si2–O1", "group": "OH", "length_ang": 1.7, "bond_order": 0.66, "charge": -0.89, "hydrogen_bonds_accepted": 1, "angle_from_the_leaving_atom": 122}, {"atoms": "Si2–O3", "group": "OH", "length_ang": 1.705, "bond_order": 0.66, "charge": -0.89, "hydrogen_bonds_accepted": 1, "angle_from_the_leaving_atom": 117}, {"atoms": "Si2–Ge4", "group": "GeH₃", "length_ang": 2.576, "bond_order": 0.67, "charge": -0.06, "angle_from_the_leaving_atom": 88}, {"atoms": "Si2–O9", "group": "OH", "length_ang": 1.768, "bond_order": 0.54, "charge": -0.91, "hydrogen_bonds_accepted": 1, "angle_from_the_leaving_atom": 93}]}, {"point": "saddle 2", "what": "Between the two ends of its descents, Si2–H5 breaks and H11 moves from O3 to H5.", "unstable_mode_per_cm": "338i", "that_mode_mostly_changes": ["Si2–H5"], "free_energy_at_25_C_kJ_per_mol": {"ωB97M-V": 35.0, "PBE0-D3(BJ)": 35.7, "r²SCAN-D4": 29.3, "LC-ωPBE-D3(BJ)": 44.0, "CCSD(T)": 44.4, "ωB97M-V in C-PCM": 26.9}, "energy_without_thermal_terms_by_ωB97M-V_kJ_per_mol": -30.7, "centre": "Si2", "centre's_charge": 1.49, "centre's_neighbours": [{"atoms": "Si2–H5", "group": "H, which leaves", "length_ang": 2.273, "bond_order": 0.23, "charge": -0.53}, {"atoms": "Si2–O1", "group": "OH", "length_ang": 1.653, "bond_order": 0.75, "charge": -0.92, "hydrogen_bonds_accepted": 0, "angle_from_the_leaving_atom": 85}, {"atoms": "Si2–O3", "group": "OH", "length_ang": 1.685, "bond_order": 0.66, "charge": -0.9, "hydrogen_bonds_accepted": 1, "angle_from_the_leaving_atom": 77}, {"atoms": "Si2–Ge4", "group": "GeH₃", "length_ang": 2.379, "bond_order": 0.88, "charge": 0.1, "angle_from_the_leaving_atom": 75}, {"atoms": "Si2–O6", "group": "OH", "length_ang": 1.675, "bond_order": 0.69, "charge": -0.96, "hydrogen_bonds_accepted": 0, "angle_from_the_leaving_atom": 177}]}, {"point": "the products' complex", "molecules": "GeSiH₅O₃⁻ + H₂ + 3 H₂O", "free_energy_at_25_C_kJ_per_mol": {"ωB97M-V": -100.4, "PBE0-D3(BJ)": -92.2, "r²SCAN-D4": -106.4, "LC-ωPBE-D3(BJ)": -91.6, "CCSD(T)": -102.3, "ωB97M-V in C-PCM": -105.5}, "energy_without_thermal_terms_by_ωB97M-V_kJ_per_mol": -144.0, "centre": "Si2", "centre's_charge": 1.58, "centre's_neighbours": [{"atoms": "Si2–H5", "group": "H₂, which leaves", "length_ang": 3.928, "bond_order": 0, "charge": 0.0}, {"atoms": "Si2–O1", "group": "OH", "length_ang": 1.672, "bond_order": 0.69, "charge": -0.93, "hydrogen_bonds_accepted": 0}, {"atoms": "Si2–O3", "group": "OH", "length_ang": 1.657, "bond_order": 0.72, "charge": -0.95, "hydrogen_bonds_accepted": 0}, {"atoms": "Si2–Ge4", "group": "GeH₃", "length_ang": 2.401, "bond_order": 0.82, "charge": 0.04}, {"atoms": "Si2–O6", "group": "O", "length_ang": 1.591, "bond_order": 0.97, "charge": -1.09, "hydrogen_bonds_accepted": 2}], "imaginary_modes_counted_as_real_per_cm": ["48i", "10i"]}], "barrier": {"at_25_C_kJ_per_mol": {"ωB97M-V": 47.6, "PBE0-D3(BJ)": 53.6, "r²SCAN-D4": 50.2, "LC-ωPBE-D3(BJ)": 49.6, "CCSD(T)": 55.0, "ωB97M-V in C-PCM": 42.0}, "range_over_the_methods_kJ_per_mol": 13.0, "that_range_as_percent_of_ωB97M-V's_barrier": 27, "by_ωB97M-V_it_runs": "from the reactants' complex to saddle 1", "its_parts_by_ωB97M-V_kJ_per_mol": {"energy_in_a_vacuum": 42.4, "the_continuum": 6.6, "zero_point_energy": -2.4, "thermal_enthalpy": -1.9, "minus_T_times_entropy": 2.8}, "the_same_rise_by_the_structures'_B3LYP-D4_kJ_per_mol": 61.2}, "rates": [{"celsius": 25, "barrier_by_ωB97M-V_kJ_per_mol": 47.6, "log10_of_the_rate_per_second_with_1_mol_per_L_of_etchant": {"ωB97M-V": 4.5, "PBE0-D3(BJ)": 3.4, "r²SCAN-D4": 4.0, "LC-ωPBE-D3(BJ)": 4.1, "CCSD(T)": 3.2, "ωB97M-V in C-PCM": 5.4}, "log10_of_the_dilute_rate_constant_from_the_separate_reactants_by_ωB97M-V_L_per_mol_s": 6.3}, {"celsius": 80, "barrier_by_ωB97M-V_kJ_per_mol": 48.2, "log10_of_the_rate_per_second_with_1_mol_per_L_of_etchant": {"ωB97M-V": 5.7, "PBE0-D3(BJ)": 4.9, "r²SCAN-D4": 5.4, "LC-ωPBE-D3(BJ)": 4.4, "CCSD(T)": 4.7, "ωB97M-V in C-PCM": 6.6}}], "another_path": {"mechanism": "associative: the centre takes a new group, and the bond breaks afterwards", "points": ["the reactants' complex", "saddle 1", "intermediate 1", {"point": "saddle 3", "what": "Between the two ends of its descents, Si2–H5 breaks.", "unstable_mode_per_cm": "288i", "that_mode_mostly_changes": ["Si2–H5"], "free_energy_at_25_C_kJ_per_mol": {"ωB97M-V": 37.6, "PBE0-D3(BJ)": 35.6, "r²SCAN-D4": 27.2, "LC-ωPBE-D3(BJ)": 46.5, "CCSD(T)": 45.8, "ωB97M-V in C-PCM": 30.1}, "energy_without_thermal_terms_by_ωB97M-V_kJ_per_mol": -31.4, "centre": "Si2", "centre's_charge": 1.49, "centre's_neighbours": [{"atoms": "Si2–H5", "group": "H, which leaves", "length_ang": 2.2, "bond_order": 0.23, "charge": -0.45}, {"atoms": "Si2–O1", "group": "OH", "length_ang": 1.696, "bond_order": 0.64, "charge": -0.94, "hydrogen_bonds_accepted": 0, "angle_from_the_leaving_atom": 175}, {"atoms": "Si2–O3", "group": "OH", "length_ang": 1.661, "bond_order": 0.73, "charge": -0.93, "hydrogen_bonds_accepted": 0, "angle_from_the_leaving_atom": 85}, {"atoms": "Si2–Ge4", "group": "GeH₃", "length_ang": 2.38, "bond_order": 0.87, "charge": 0.1, "angle_from_the_leaving_atom": 73}, {"atoms": "Si2–O6", "group": "OH", "length_ang": 1.66, "bond_order": 0.73, "charge": -0.93, "hydrogen_bonds_accepted": 0, "angle_from_the_leaving_atom": 84}]}, {"point": "intermediate 2", "what": "an intermediate with the bond broken and a new group on the centre", "molecules": "GeSiH₆O₃ + H⁻ + 3 H₂O", "free_energy_at_25_C_kJ_per_mol": {"ωB97M-V": 5.8, "PBE0-D3(BJ)": 1.9, "r²SCAN-D4": -7.0, "LC-ωPBE-D3(BJ)": 13.6, "CCSD(T)": 14.3, "ωB97M-V in C-PCM": -5.7}, "energy_without_thermal_terms_by_ωB97M-V_kJ_per_mol": -54.9, "centre": "Si2", "centre's_charge": 1.56, "centre's_neighbours": [{"atoms": "Si2–H5", "group": "H, which leaves", "length_ang": 3.543, "bond_order": 0, "charge": -0.53}, {"atoms": "Si2–O1", "group": "OH", "length_ang": 1.65, "bond_order": 0.74, "charge": -0.95, "hydrogen_bonds_accepted": 0, "angle_from_the_leaving_atom": 77}, {"atoms": "Si2–O3", "group": "OH", "length_ang": 1.645, "bond_order": 0.76, "charge": -0.95, "hydrogen_bonds_accepted": 0, "angle_from_the_leaving_atom": 113}, {"atoms": "Si2–Ge4", "group": "GeH₃", "length_ang": 2.382, "bond_order": 0.89, "charge": 0.13, "angle_from_the_leaving_atom": 135}, {"atoms": "Si2–O6", "group": "OH", "length_ang": 1.638, "bond_order": 0.79, "charge": -0.96, "hydrogen_bonds_accepted": 0, "angle_from_the_leaving_atom": 36}]}, {"point": "saddle 4", "what": "Between the two ends of its descents, H15 moves from O6 to H5.", "unstable_mode_per_cm": "1198i", "that_mode_mostly_changes": ["H5–H15", "O6–H15"], "free_energy_at_25_C_kJ_per_mol": {"ωB97M-V": 7.9, "PBE0-D3(BJ)": 3.9, "r²SCAN-D4": -8.9, "LC-ωPBE-D3(BJ)": 16.5, "CCSD(T)": 15.4, "ωB97M-V in C-PCM": -0.1}, "energy_without_thermal_terms_by_ωB97M-V_kJ_per_mol": -47.8, "centre": "Si2", "centre's_charge": 1.55, "centre's_neighbours": [{"atoms": "Si2–H5", "group": "H, which leaves", "length_ang": 3.414, "bond_order": 0, "charge": -0.42}, {"atoms": "Si2–O1", "group": "OH", "length_ang": 1.66, "bond_order": 0.72, "charge": -0.95, "hydrogen_bonds_accepted": 0, "angle_from_the_leaving_atom": 79}, {"atoms": "Si2–O3", "group": "OH", "length_ang": 1.652, "bond_order": 0.74, "charge": -0.95, "hydrogen_bonds_accepted": 0, "angle_from_the_leaving_atom": 115}, {"atoms": "Si2–Ge4", "group": "GeH₃", "length_ang": 2.388, "bond_order": 0.87, "charge": 0.11, "angle_from_the_leaving_atom": 135}, {"atoms": "Si2–O6", "group": "OH", "length_ang": 1.617, "bond_order": 0.87, "charge": -1.02, "hydrogen_bonds_accepted": 0, "angle_from_the_leaving_atom": 34}], "other_changing_bonds": [{"atoms": "H5–H15", "length_ang": 1.073, "bond_order": 0.42}, {"atoms": "O6–H15", "length_ang": 1.177, "bond_order": 0.45}]}, "the products' complex"], "barrier_at_25_C_kJ_per_mol": {"ωB97M-V": 48.3, "PBE0-D3(BJ)": 53.6, "r²SCAN-D4": 50.2, "LC-ωPBE-D3(BJ)": 50.5, "CCSD(T)": 56.4, "ωB97M-V in C-PCM": 45.2}}, "net_reaction": {"about": "That bond's reaction with the neutral reagent, between separate molecules in the continuum with no explicit water, each at 1 mol/L but for water, which is pure. Against eight measured equilibria, ωB97M-V's net reactions are 28 kJ/mol (109%) too favourable for the four in which HF replaces a borate's OH, and 6 (47%) off on average for the rest.", "smiles": "O + O[SiH](O)[GeH3] >> O[Si](O)(O)[GeH3] + [H][H]", "free_energy_at_25_C_kJ_per_mol": {"ωB97M-V": -90.4, "PBE0-D3(BJ)": -83.0, "r²SCAN-D4": -96.7, "LC-ωPBE-D3(BJ)": -85.9, "CCSD(T)": -88.9, "ωB97M-V in C-PCM": -98.1}, "energy_without_thermal_terms_by_ωB97M-V_kJ_per_mol": -77.1}, "starts_in_the_search": 8593, "series": ["Si–H, with OH or GeH₃ on the centre, in which what changes is the number of GeH₃ groups on the centre", "Si(GeH₃)–H, with H or OH on the centre, in which what changes is the number of OH groups on the centre", "Si(GeH₃)(OH)₂–H with each etchant"], "structures_ang": {"the separate cluster": ["O -0.442 -1.701 1.087", "Si 0.398 -0.875 -0.080", "O 1.960 -0.558 0.377", "Ge -0.744 1.148 -0.652", "H -0.823 -1.207 1.831", "H 0.532 -1.844 -1.187", "H 2.138 0.203 0.952", "H -0.826 2.081 0.575", "H -0.011 1.902 -1.780", "H -2.182 0.850 -1.123"], "the reactants' complex": ["O 0.503 1.460 0.761", "Si 1.235 0.141 1.294", "O 0.219 -0.955 2.036", "Ge 2.364 -1.009 -0.506", "H 2.257 0.410 2.352", "O -2.080 1.715 1.215", "O -1.325 -0.971 -1.895", "O -2.207 -1.021 0.743", "O -0.123 1.470 -1.775", "H 0.157 1.491 -0.802", "H -0.650 -1.094 1.580", "H 3.001 -0.053 -1.549", "H 3.525 -1.911 -0.006", "H 1.440 -1.955 -1.319", "H -2.214 1.950 2.145", "H -0.876 -0.085 -1.899", "H -0.592 -1.606 -1.915", "H -2.315 -0.058 0.929", "H -1.945 -1.050 -0.209", "H -1.080 1.659 1.097", "H 0.706 1.471 -2.277"], "saddle 1": ["O 0.462 -1.188 1.436", "Si 1.205 0.296 1.531", "O 0.277 1.632 1.926", "Ge 3.066 0.614 0.064", "H 1.841 0.125 2.881", "O -0.255 -1.809 -1.219", "O -3.094 -1.706 -1.001", "O 0.065 0.670 -0.523", "O -2.509 0.839 -0.231", "H 0.154 -1.486 0.551", "H -0.217 1.925 1.142", "H 3.131 -0.472 -1.037", "H 3.015 1.976 -0.673", "H 4.438 0.571 0.792", "H -1.231 -1.903 -1.226", "H -2.966 -0.763 -0.717", "H -3.573 -1.652 -1.842", "H 0.454 1.345 -1.096", "H -1.495 0.819 -0.344", "H -0.111 -0.813 -1.129", "H -2.657 0.979 0.716"], "intermediate 1": ["O 0.142 1.540 0.133", "Si 0.569 0.405 -1.058", "O 0.493 -1.266 -0.730", "Ge 2.957 0.606 -0.113", "H 1.124 0.821 -2.384", "O -0.121 0.266 2.661", "O -1.412 -1.839 1.265", "O -3.165 -0.081 -0.001", "O -1.095 0.411 -1.655", "H -0.767 1.869 0.035", "H 1.313 -1.639 -0.376", "H 3.290 0.417 1.412", "H 4.059 -0.305 -0.774", "H 3.565 2.032 -0.378", "H 0.057 0.793 1.854", "H -0.592 -0.519 2.305", "H -0.735 -1.760 0.557", "H -3.879 -0.479 -0.520", "H -2.157 -1.302 0.907", "H -1.209 -0.076 -2.483", "H -2.438 0.105 -0.658"], "saddle 2": ["O 2.182 1.121 0.309", "Si 0.682 0.558 -0.099", "O -0.624 1.446 0.487", "Ge 0.330 -1.794 -0.159", "H 0.546 -0.080 2.079", "O 0.685 1.055 -1.699", "O 2.646 0.544 2.997", "O -2.988 0.877 -0.844", "O -1.538 -0.003 -3.008", "H 2.479 0.962 1.232", "H -0.732 1.237 1.433", "H -0.997 -2.162 0.545", "H 0.251 -2.420 -1.586", "H 1.458 -2.550 0.583", "H -3.430 0.172 -0.347", "H 1.708 0.217 2.712", "H 3.165 -0.268 3.107", "H -1.417 -0.962 -2.928", "H -0.060 0.707 -2.239", "H -2.193 1.107 -0.305", "H -2.152 0.236 -2.271"], "the products' complex": ["O 1.686 -1.673 -0.994", "Si 0.876 -0.478 -0.150", "O 2.162 0.435 0.359", "Ge -0.151 -1.492 1.768", "H -0.664 -3.691 -1.804", "O -0.215 0.309 -0.998", "O 1.469 2.978 1.137", "O -2.742 -0.508 -0.881", "O -0.604 2.861 -0.612", "H 1.124 -2.344 -1.409", "H 1.956 1.351 0.674", "H -0.744 -0.439 2.738", "H -1.333 -2.424 1.393", "H 0.814 -2.356 2.622", "H -1.031 -3.025 -1.835", "H 0.718 3.067 0.492", "H 2.124 3.635 0.855", "H -1.784 -0.214 -0.918", "H -2.759 -1.176 -0.179", "H -0.440 3.310 -1.454", "H -0.462 1.875 -0.801"], "saddle 3": ["O 1.395 -0.757 -2.870", "Si 0.493 -0.290 -1.512", "O 1.546 0.802 -0.835", "Ge -1.516 0.591 -2.435", "H -0.821 0.243 0.170", "O 0.468 -1.804 -0.829", "O 0.440 1.914 1.506", "O 1.059 -0.039 3.478", "O -0.580 -1.484 1.801", "H 1.522 -0.066 -3.535", "H 1.267 1.246 -0.006", "H -1.581 0.676 -3.992", "H -2.729 -0.267 -2.003", "H -1.776 2.024 -1.913", "H 0.484 -0.652 2.957", "H 0.757 1.357 2.250", "H -0.224 1.315 1.054", "H -0.793 -0.694 1.180", "H 0.079 -1.877 0.063", "H 1.953 -0.402 3.393", "H -1.440 -1.837 2.077"], "intermediate 2": ["O -0.708 0.656 1.173", "Si -0.276 -0.899 0.830", "O -1.485 -1.576 -0.056", "Ge -0.106 -2.223 2.803", "H 1.979 0.999 -1.135", "O 1.173 -0.927 0.067", "O 0.083 1.362 -2.691", "O -2.100 -0.198 -2.294", "O 1.203 2.506 0.676", "H -0.014 1.362 1.083", "H -1.753 -1.089 -0.884", "H 0.258 -3.692 2.490", "H -1.427 -2.245 3.606", "H 0.989 -1.676 3.746", "H 1.509 -0.108 -0.461", "H 0.457 1.256 -3.579", "H 0.862 1.202 -2.065", "H -1.308 0.381 -2.450", "H -2.831 0.416 -2.129", "H 1.905 2.542 1.344", "H 1.590 1.950 -0.074"], "saddle 4": ["O -0.724 0.632 1.104", "Si -0.236 -0.920 0.775", "O -1.466 -1.629 -0.070", "Ge -0.083 -2.183 2.796", "H 1.987 0.851 -1.115", "O 1.190 -0.925 0.012", "O -0.021 1.474 -2.544", "O -2.083 -0.303 -2.362", "O 1.259 2.492 0.704", "H -0.029 1.333 1.060", "H -1.734 -1.172 -0.911", "H 0.307 -3.661 2.547", "H -1.405 -2.209 3.602", "H 0.995 -1.603 3.743", "H 1.591 0.008 -0.583", "H 0.318 1.575 -3.446", "H 0.774 1.213 -2.003", "H -1.344 0.353 -2.451", "H -2.881 0.234 -2.240", "H 1.940 2.514 1.394", "H 1.647 1.926 -0.015"]}, "run_times": ["search by a learned potential (OrbMol-v2) plus a model of solvation, 3 runs (11 to 21 atoms): 26 to 1,031 s each on 16 vCPUs (AMD EPYC).", "convergence of saddles, with the descents to their ends, by B3LYP-D4 in C-PCM water, in PySCF, 4 runs (21 atoms): 298 to 526 s each on 8 vCPUs (AMD EPYC, Intel Xeon).", "relaxation of the lowest candidates by B3LYP-D4 in C-PCM water, in PySCF, 4 runs (21 atoms): 221 to 311 s each on 8 vCPUs (AMD EPYC, Intel Xeon).", "vibrations by B3LYP-D4 in C-PCM water, in PySCF, 8 runs (21 atoms): 338 to 429 s each on 16 vCPUs (AMD EPYC, Intel Xeon).", "search by a learned potential (OrbMol-v2) plus a model of solvation, 3 runs (2 to 10 atoms): 10 to 215 s each on 4 vCPUs (AMD EPYC).", "relaxation of the lowest candidates by B3LYP-D4 in C-PCM water, in PySCF, 5 runs (2 to 11 atoms): 12 to 118 s each on 4 vCPUs (AMD EPYC).", "vibrations by B3LYP-D4 in C-PCM water, in PySCF, 5 runs (2 to 11 atoms): 4 to 237 s each on 4 vCPUs (AMD EPYC, Intel Xeon).", "def2-TZVPD single points in PySCF, in four functionals in SMD water, and in ωB97M-V also in C-PCM and a vacuum, 13 runs (2 to 21 atoms): 5 to 656 s each on 4 vCPUs (AMD EPYC, Intel Xeon)."]}